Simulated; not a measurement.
{"fragment": "RuH(PF3)", "formula": "RuPHF3", "face": "RuAl(100)", "about": "Part of a network of reactions for the thermal atomic layer deposition of RuAl on itself. The slab was cut from the crystal at rev-vdW-DF2's lattice (a = 2.993 Å), and is 8.8 Å thick, with its lowest 57% of atoms held and Al outermost. In rev-vdW-DF2 it had the lowest surface energy of 8 endings of 5 low-index faces that aren't polar, each in its smallest cell, at chemical potentials midway between those of the film's equilibria with its two neighbouring solids. In rev-vdW-DF2's tests of this slab with Cl, CO and an adatom, a finer k-mesh than the energies' moved an energy of adsorption by up to 0.02 eV (0.9%), a wider cell (where the site was the same) by 0.02 eV (0.9%), and more held layers by 0.02 eV (1.2%), where the percentages are of those energies' mean size.", "method": "Plane-wave PAW DFT. rev-vdW-DF2 made the structures and vibrations, from starts that learned potentials proposed, and r²SCAN+rVV10, optB88-vdW and RPBE are single points on those structures. optB88-vdW is close kin to rev-vdW-DF2, so their agreement shows little, and RPBE has no dispersion, so it binds large fragments too weakly. A star marks what is adsorbed. Each fragment is alone in its cell on a clean face, where a film that grows is crowded and rough. Energies are electronic, with no zero-point energy unless they say so. The slab is Al48Ru36, with its lowest 48 atoms held, in a cell of 1.07 nm² by 27.5 Å, with a dipole correction. Its k-mesh is 2×2 shifted for structures and 3×3 for energies, which are extrapolated from a Gaussian smearing of 0.2 eV. Each energy had a search for lower electronic states. rev-vdW-DF2's also tested for a magnet, and the other methods have spin only where it found one. Free molecules and solids were relaxed in rev-vdW-DF2 too, in cells and meshes of their own, and each method has one cutoff for them and the slab. Atoms count as bonded within 1.22 times the sum of their covalent radii plus 0.1 Å, and hollows of different stacking aren't told apart. Wavenumbers are with the slab held still, so by the reduced mass the stretch of a bond to one of its atoms is too low, by up to about half where that atom is much the lighter.", "search": "The learned potential PET-MAD relaxed 112 starts, which were made by docking it at random sites. It then tried 96 changes to the lowest. Another learned potential relaxed 144 more starts. DFT relaxed 5 of the proposed structures.", "known_errors": ["Against 9 binding energies of H, O and small molecules on Ru, Rh and Ir, derived from measurements, the mean absolute error was 0.33 eV (29% of the mean size) in rev-vdW-DF2, 0.49 (43%) in r²SCAN+rVV10, 0.33 (29%) in optB88-vdW and 0.29 (25%) in RPBE. In rev-vdW-DF2, all of them were too strong. RPBE's error is mostly that of NH₃ and two alkanes, which it binds too weakly or not at all. In rev-vdW-DF2, 7 differences between them of over 0.2 eV (0.61 on average) were 25% off, and 100% had the right sign. So rev-vdW-DF2 missed our pass mark (0.2 eV and 25%, with differences under 50% off and 85% right in sign). Trends between faces are barely tested. No measured case had a halogen, a precursor or a large ligand, or was on Mo or a compound.", "In all 26 whole reactions that were checked against tabulated enthalpies (of metal halides, carbonyls and RuO₄), all four methods put the way from the gaseous precursor to the film too far uphill, by a mean 1.6 to 1.9 eV a molecule (47% to 57% of the mean size). Their spread doesn't show this error, and how it's shared among the steps is unknown.", "A random 75 early fragments were searched again, about three times as hard and from another seed. In rev-vdW-DF2 that found a state over 0.1 eV lower (3% of a mean formation energy) in 6 of them, by at most 0.8 eV. The larger ones among them had had about 50 to 65 starts on PET-MAD, where later ones have 112."], "first_starts_that_became_something_else_on_PET-MAD": {"RuH(PF2)* + F*": 35, "RuH(PF)* + 2 F*": 16, "RuH(PF2)F*": 2, "RuHPF* + 2 F*": 2, "others": 2}, "formation_energy_eV": {"reaction": "Ru(solid) + 3 HF(g) + PH3(g) → RuH(PF3)* + 2.5 H2(g)", "rev-vdW-DF2": -2.43, "r²SCAN+rVV10": -2.55, "optB88-vdW": -2.67, "RPBE": -1.93, "range": "0.74 eV, 31% of their mean size (0.24 eV without RPBE)", "signs": "agree"}, "in_rev-vdW-DF2": {"bonded": "Ru to 4 Al and 1 Ru", "bonds_to_the_slab_Å": {"Ru1–Al(s)": [2.41, 2.42, 2.59, 2.61], "Ru1–Ru(s)": [2.88]}, "own_bonds_Å": {"Ru1–P3": 2.18, "F2–P3": 1.59, "P3–F4": 1.6, "P3–F5": 1.59, "Ru1–H6": 1.64}, "bader_charge_e": -1.86, "bader_charges_e": {"Ru1": -1.47, "F2": -0.8, "P3": 2.27, "F4": -0.81, "F5": -0.8, "H6": -0.25}, "work_function_eV": {"clean": 3.36, "with_it": 4.75}, "d_band_centre_of_the_bonded_atoms_when_clean_eV": -1.24, "largest_move_of_a_slab_atom_Å": 0.18, "wavenumbers_cm-1": "18 22 23 91 100 129 193 207 286 335 338 406 457 496 769 782 804 1842", "poses_and_their_eV_above_it_on_the_structures_mesh": [["Ru to 4 Al and 1 Ru", 0.0], ["Ru to 4 Al and 1 Ru", 0.02]], "structure_Å": "Ru1 0.00 0.00 1.46; F2 1.13 -0.39 4.52; P3 0.38 0.60 3.52; F4 1.27 1.89 3.85; F5 -0.82 0.96 4.49; H6 -0.88 -1.23 2.09; Ru(s) -0.14 -0.24 -1.41; Al(s) -2.11 -0.66 0.11; Al(s) -0.68 1.88 0.12; Al(s) 2.02 0.07 0.12; Al(s) 0.24 -2.22 0.10"}, "run_times": ["a search for a fragment's poses with the learned potential PET-MAD (90 atoms): 640 s on 16 vCPUs (AMD EPYC).", "relaxations with a learned potential, and not DFT (90 atoms): 29 s on one shared H100.", "rev-vdW-DF2 relaxation of a slab, 6 runs (84 to 90 atoms): 28 to 1,092 s each on 16 vCPUs (AMD EPYC, Intel Xeon).", "rev-vdW-DF2 single point on a slab, with a search for lower electronic states, 3 runs (84 to 90 atoms): 16 to 222 s each on 16 vCPUs (AMD EPYC).", "r²SCAN+rVV10 single point on a slab, with a search for lower electronic states, 2 runs (84 to 90 atoms): 105 to 375 s each on 16 vCPUs (AMD EPYC, Intel Xeon).", "optB88-vdW single point on a slab, with a search for lower electronic states, 2 runs (84 to 90 atoms): 30 to 43 s each on 16 vCPUs (AMD EPYC).", "RPBE single point on a slab, with a search for lower electronic states, 2 runs (84 to 90 atoms): 25 to 49 s each on 16 vCPUs (AMD EPYC, Intel Xeon).", "rev-vdW-DF2 force constants of an adsorbate by finite differences in the DFT code (90 atoms): 615 s on 16 vCPUs (AMD EPYC)."]}